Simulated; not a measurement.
{"formula": "Ti2O(PO4)2·H2O", "space_group": "P2_1", "property": "refractive index and optical absorption", "method": {"name": "r²SCAN by independent particles, moved to HSE06's gap, without excitons, local fields, phonons or spin–orbit coupling", "program": "dft", "known_error": "In our tests on 54 crystals with direct gaps over 1.2 eV, it missed the refractive index measured below the gap by 3% on average, while Abbe numbers were about a quarter too high, and absorption near the edge was often only half the measured."}, "notes": ["The onsets share the error of HSE06's gap. In our tests on 35 oxides of early transition metals to which it gave over 4 eV, HSE06's gap was always wider than the measured one, mostly an edge of absorption, by 1.0 eV on average.", "Coordinates of k are in the reciprocal axes of the conventional cell.", "The remaining notes are on the crystal's structure and ground state.", "In a wide-gap oxide of Ti, V, Nb, Ta, Mo or W, the gap in r²SCAN is typically 0 to 15% below the measured edge of absorption, by our tests."], "structure": {"cell": {"a": 7.39, "b": 7.045, "c": 7.425, "beta": 117.2}, "sites": [["Ti", "2a", 0.219, 0, 0.4739], ["Ti", "2a", 0.2192, 0.4976, 0.9712], ["H", "2a", 0.4317, 0.7128, 0.314], ["H", "2a", 0.4472, 0.2354, 0.8035], ["P", "2a", 0.0012, 0.8892, 0.7511], ["P", "2a", 0.5, 0.132, 0.2507], ["O", "2a", 0.0002, 0.4223, 0.7483], ["O", "2a", 0.0968, 0.5148, 0.1496], ["O", "2a", 0.0995, 0.0171, 0.6539], ["O", "2a", 0.164, 0.265, 0.4114], ["O", "2a", 0.1666, 0.7632, 0.9111], ["O", "2a", 0.3383, 0.2572, 0.0875], ["O", "2a", 0.3369, 0.7571, 0.587], ["O", "2a", 0.406, 0.0041, 0.3528], ["O", "2a", 0.4074, 0.4998, 0.8498], ["O", "2a", 0.4979, 0.6363, 0.2511]], "relaxed_in": "r²SCAN", "starting_structure": "a calculated one from the Materials Project"}, "values": {"refractive_index_at_long_wavelengths": 1.88, "electronic_permittivity": 3.53, "refractive_index_at_589_nm": 1.93, "refractive_index_at_589_nm_by_polarisation": {"along b": 1.91, "at 23° from a": 1.91, "at 50° from c": 1.96}, "birefringence_at_long_wavelengths": 0.042, "birefringence_at_589_nm": 0.05, "abbe_number": 25, "onset_of_direct_absorption_at_1_per_μm_eV": 4.71, "onset_above_band_gap_eV": 0.04, "onset_of_direct_absorption_at_10_per_μm_eV": 4.87, "direct_absorption_at_589_nm_per_μm": 0, "efficiency_of_an_ideal_solar_cell_0.5_μm_thick_by_direct_absorption_percent": 0.0}, "ground_state": {"method": "r²SCAN", "program": "dft", "energy_above_hull_meV_per_atom": 0, "magnetic_order": "none"}, "notes_on_the_results": {"notes": ["Every transition is moved up by 1.27 eV, which makes the least direct gap 4.71 eV, as in HSE06. The band gap in HSE06 is 4.67 eV, and without phonons nothing is absorbed between the two.", "The transition across r²SCAN's least direct gap, at the zone-boundary point k = (0.5, 0.5, −0.5), is weak: its Kane energy 2|p|²/m is 0.13 eV, as a mean over polarisations. Several states lie at each end, and the Kane energy is summed over those at one end. The first transition at that point whose mean Kane energy is 1 eV or more lies 0.53 eV higher.", "Some polarisation reaches 1 per μm at 4.71 eV, and at 4.81 eV all of them do, a spread of 0.10 eV. The first polarisation lies at 56° from c and the last along b, 90° apart.", "Up to 12 eV, the mean ε₂, smoothed by 0.1 eV, has peaks of 5.0 at 5.3 eV, 2.2 at 8.2 eV and 2.3 at 9.9 eV."]}, "run_times": {"this_property": ["HSE06 single point with band energies (32 atoms, 20 k-points, bands at 8 k-points): 37 s on 16 vCPUs (Intel Xeon).", "r²SCAN single point with independent-particle optics (32 atoms, 48 k-points, 24-point k-mesh for the optics, 198 bands, k·p interpolation between the k-points): 4.3 min on 4 vCPUs (Intel Xeon).", "r²SCAN single point with independent-particle optics (32 atoms, 48 k-points, 1 k-point for the optics, 67 empty bands): 18 s on 16 vCPUs (Intel Xeon).", "Together these used 32 vCPU-minutes."]}}